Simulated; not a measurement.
{"formula": "Mo2OCl8", "space_group": "C2/m", "property": "refractive index and optical absorption", "method": {"name": "r²SCAN+U+rVV10 by independent particles, moved to HSE06's gap, without excitons, local fields, phonons or spin–orbit coupling", "program": "dft", "known_error": "We have no test on magnets, and in our tests on 54 other crystals with direct gaps over 1.2 eV, it missed the refractive index measured below the gap by 3% on average."}, "notes": ["In a magnet one shift for all transitions is crude, and those within an ion's own shell, which colour many such crystals, are missing. Local fields would lower the index and the absorption most for light polarised perpendicular to its chains.", "The onsets share the error of HSE06's gap. In our one test on a magnet of a 4d or 5d metal HSE06's gap was about 2 eV wider than the measured one, and in 44 magnetic insulators of 3d metals it missed by 0.7 eV on average.", "Coordinates of k are in the reciprocal axes of the conventional cell.", "The remaining notes are on the crystal's structure and ground state.", "r²SCAN+U+rVV10 can choose the wrong magnetic order, or give one to a crystal that really has none.", "A U can give moments to a compound with one d electron that really has none, as it does the metal SrVO₃, and VO₂, whose ions really pair."], "caution": "The crystal's structure or ground state is in some doubt; see the notes after the results.", "values": {"refractive_index_at_long_wavelengths": 2.54, "electronic_permittivity": 6.53, "refractive_index_at_589_nm": 2.41, "refractive_index_at_589_nm_by_polarisation": {"at 29° from c": 1.4, "at 20° from a": 2.53, "along b": 3.28}, "birefringence_at_long_wavelengths": 0.622, "birefringence_at_589_nm": 1.873, "abbe_number": null, "onset_of_direct_absorption_at_1_per_μm_eV": 1.15, "onset_above_band_gap_eV": 0.25, "onset_of_direct_absorption_at_10_per_μm_eV": 1.48, "direct_absorption_at_589_nm_per_μm": 15, "efficiency_of_an_ideal_solar_cell_0.5_μm_thick_by_direct_absorption_percent": 23.8}, "structure": {"cell": {"a": 10.792, "b": 7.93, "c": 6.692, "beta": 99.01}, "sites": [["Mo", "4i", 0.0807, 0, 0.2633], ["O", "2a", 0, 0, 0], ["Cl", "4i", 0.1399, 0, 0.6395], ["Cl", "4i", 0.2809, 0, 0.2087], ["Cl", "8j", 0.068, 0.2876, 0.2891]], "relaxed_in": "r²SCAN+U+rVV10 (U = 2.7 eV on Mo)", "starting_structure": "a calculated one from the Alexandria database"}, "ground_state": {"method": "r²SCAN+U+rVV10", "program": "dft", "energy_above_hull_meV_per_atom": 50, "magnetic_order": "ferromagnetic", "kind_of_order_is_decided_in_this_method": false}, "notes_on_the_results": {"notes": ["Every transition is moved up by 0.44 eV, which makes the least direct gap 1.10 eV, as in HSE06. The band gap in HSE06 is 0.90 eV, and without phonons nothing is absorbed between the two.", "The transition across r²SCAN+U+rVV10's least direct gap, at the zone-boundary point k = (0, 0, 0.5), is forbidden or nearly so: its Kane energy 2|p|²/m is under 0.01 eV. No transition at that point up to 3.0 eV higher has a mean Kane energy of 1 eV.", "Some polarisation reaches 1 per μm at 1.14 eV, and at 1.24 eV all of them do, a spread of 0.10 eV. The first polarisation lies at 49° from a and the last along b, 90° apart.", "Up to 8 eV, the mean ε₂, smoothed by 0.1 eV, has peaks of 6.8 at 1.6 eV, 4.1 at 2.5 eV, 4.6 at 3.5 eV and 3.4 at 7.1 eV.", "Light of 589 nm lies above the direct gap, so the index there is the real part of a complex one, which we haven't tested and which can change fast with the wavelength. The mean index doesn't rise from 656 nm to 486, where it is 2.25 and 2.24, so it has no Abbe number.", "The mean indices, the absorption, its onsets and the efficiency are from n and k averaged over the three principal polarisations, whose permittivities are the eigenvalues of the complex tensor. The electronic permittivity is the mean of those eigenvalues in the static limit, and so needn't be the mean index squared. At 589 nm the three polarisations have indices of 1.50, 2.45 and 3.28, and coefficients 4πk/λ of 33, 4.4 and 6.0 per μm. The principal polarisations aren't all linear here, so their indices differ from those of linear ones, which give the birefringence. The onsets that are given for single polarisations are for linear ones, which needn't be these. Where the polarisations differ much, a real film or powder can be far from their mean, depending on its grains' size and orientation. Strong transitions at lower photon energies push at least one polarisation's ε₁ near or below zero there. Local fields and those transitions' lifetimes would move and weaken that resonance, so the values at this wavelength are only rough.", "Sunlight (AM1.5G) offers 52.1 mA/cm² above the band gap of 0.90 eV, of which a film 500 nm thick on a mirror, with no reflection at its front, absorbs 42.7 by direct transitions. With only the radiative loss of a perfect absorber with that gap, a film's efficiency would be 23.8%.", "The remaining notes are on the crystal's structure and ground state.", "Another structure of this formula, one from the Materials Project in space group P2/c, lies 35 meV per atom below the crystal.", "The magnetic order is undecided, since the lowest states are too close to rank with confidence.", "The gap depends on the order: in r²SCAN+U+rVV10 and on the same k-points, another state, with opposed spins and no net moment, has a gap that is 0.14 eV wider.", "A U works against bonds between atoms of Mo or W, and favours moments in their place. In this crystal, atoms of Mo or W have moments, and their polyhedra share edges or faces. Not all such neighbours really bond. But if these do, their moments, their couplings and the gap may be false, and a form with shorter bonds may be more stable. An oxide may also seem much more stable than it is: of 36 with such moments, the U lowered the energy above the hull in 28, and by over 100 meV per atom in 11.", "The gap in r²SCAN+U+rVV10 may be too narrow, but a U on Mo or W can also open a gap in a crystal that is really a metal."]}, "run_times": {"this_property": ["HSE06 single point with band energies, 2 runs (11 atoms, 3×3×3 k-mesh, bands at 7 k-points, spin-polarised): 30 to 53 s each on 16 vCPUs (Intel Xeon).", "PBEsol+U single point, 5 runs (11 atoms, 12 k-points, spin-polarised): 7 to 15 s each on 4 vCPUs (Intel Xeon), summing to 45 s.", "PBEsol+U search for the lowest filling of the orbitals (11 atoms, 12 k-points, spin-polarised, light settings): 47 s on 4 vCPUs (Intel Xeon).", "r²SCAN+U+rVV10 single point with independent-particle optics (11 atoms, 144 k-points, 108 bands, k·p interpolation between the k-points, spin-polarised): 84 s on 16 vCPUs (Intel Xeon).", "r²SCAN+U+rVV10 single point with independent-particle optics (11 atoms, 144 k-points, 1 k-point for the optics, 27 empty bands, spin-polarised): 49 s on 16 vCPUs (Intel Xeon).", "Together these used 64 vCPU-minutes."]}}